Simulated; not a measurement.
{"formula": "Mg2Pd8Ga", "space_group": "C2/m", "property": "electric field gradients and quadrupole couplings", "method": {"name": "r²SCAN", "program": "our DFT code", "known_error": "In our tests on 74 crystals, 83 quadrupole couplings of various elements lay typically 10% from the measured ones, and within 25% four times in five, though small ones can be far off."}, "notes": ["The gradients are for atoms at rest. Vzz is the tensor's principal value of largest size. A coupling is the size of eQVzz/h, for the isotope's tabulated quadrupole moment Q (Stone, IAEA, INDC(NDS)-0833, 2021). A site's number counts its element's sites in the structure's order."], "caution": "Some of these results are doubtful; see the notes after them.", "values": {"sites": {"Mg": {"Vzz_1e21_V_per_m2": -0.42, "asymmetry": 0.34, "isotope": "25Mg", "quadrupole_coupling_size_MHz": 2.03, "highest_NQR_line_MHz": 0.597}, "Pd1": {"Vzz_1e21_V_per_m2": 2.69, "asymmetry": 0.66, "isotope": "105Pd", "quadrupole_coupling_size_MHz": 42.9, "highest_NQR_line_MHz": 12.0}, "Pd2": {"Vzz_1e21_V_per_m2": 2.72, "asymmetry": 0.56, "isotope": "105Pd", "quadrupole_coupling_size_MHz": 43.4, "highest_NQR_line_MHz": 12.3}, "Pd3": {"Vzz_1e21_V_per_m2": 4.64, "asymmetry": 0.85, "isotope": "105Pd", "quadrupole_coupling_size_MHz": 74.1, "highest_NQR_line_MHz": 20.1}, "Pd4": {"Vzz_1e21_V_per_m2": 3.46, "asymmetry": 0.91, "isotope": "105Pd", "quadrupole_coupling_size_MHz": 55.2, "highest_NQR_line_MHz": 14.8}, "Ga": {"Vzz_1e21_V_per_m2": -3.24, "asymmetry": 0.72, "Vzz_axis": "at 24° to its shortest bond (to Pd)", "isotope": "69Ga", "quadrupole_coupling_size_MHz": 13.4, "highest_NQR_line_MHz": 7.26}}}, "structure": {"cell": {"a": 13.971, "b": 4.111, "c": 5.947, "beta": 103.56}, "sites": [["Mg", "4i", 0.2814, 0, 0.3443], ["Pd", "4i", 0.0931, 0, 0.448], ["Pd", "4i", 0.1723, 0, 0.9153], ["Pd", "4i", 0.3513, 0, 0.8026], ["Pd", "4i", 0.4627, 0, 0.2607], ["Ga", "2a", 0, 0, 0]], "relaxed_in": "r²SCAN", "starting_structure": "a calculated one from the Alexandria database"}, "ground_state": {"method": "r²SCAN", "program": "our DFT code", "energy_above_hull_meV_per_atom": 39, "magnetic_order": "none"}, "notes_on_the_results": {"notes": ["By Löwdin's projections, Ga's p orbital along the axis of Vzz holds 0.75 electrons, and the two across it 0.71 each on average. These counts move charge from anions to cations, so they compare only between sites with like neighbours, and to about 0.03 electron. In our tests an imbalance of under 0.2 electron followed the gradient poorly.", "The gradient at Pd1, Pd2, Pd3 and Pd4 is what is left of large parts that cancel. In our repeats of gradients over 0.3 × 10²¹ V/m² that passed our other checks, our DFT code's and VASP's sizes differed by over a quarter at 3 of 36 sites of Pd and 12 of 55 of Pt.", "At Mg, Pd1, Pd2, Pd3 and Pd4, a coarser mesh of k-points may change the gradient by up to a quarter, or by 0.04 × 10²¹ V/m² where it is small.", "Where the asymmetry is near 1, Vzz's sign and axis say little."]}, "run_times": {"this_property": ["Our DFT code, r²SCAN single point with electric field gradients, 2 runs (11 atoms): 14 s (576 k-points) and 29 s (1,280 k-points) on 16 vCPUs (AMD EPYC).", "Our DFT code, r²SCAN single point (11 atoms, 576 k-points): 21 s on 16 vCPUs (AMD EPYC).", "Together these used 17 vCPU-minutes."]}}